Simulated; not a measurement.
{"formula": "TcRh6Sn", "space_group": "P4/mmm", "property": "electric field gradients and quadrupole couplings", "method": {"name": "r²SCAN", "program": "dft", "known_error": "In our tests on 74 crystals, 83 quadrupole couplings of various elements lay typically 10% from the measured ones, and within 25% four times in five, though small ones can be far off."}, "notes": ["The gradients are for atoms at rest. Vzz is the tensor's principal value of largest size. A coupling is the size of eQVzz/h, for the isotope's tabulated quadrupole moment Q (Stone, IAEA, INDC(NDS)-0833, 2021). A site's number counts its element's sites in the structure's order.", "Spin–orbit coupling is left out, which can move the gradients at and beside Sn. In our tests it moved some heavy elements' by next to nothing, and Bi's in Bi₂Se₃ by over half."], "caution": "Some of these results are doubtful; see the notes after them.", "structure": {"cell": {"a": 3.852, "c": 7.775}, "sites": [["Tc", "1a", 0, 0, 0], ["Rh", "1c", 0.5, 0.5, 0], ["Rh", "1d", 0.5, 0.5, 0.5], ["Rh", "4i", 0, 0.5, 0.2357], ["Sn", "1b", 0, 0, 0.5]], "relaxed_in": "r²SCAN", "starting_structure": "a guess, made by putting other elements into another crystal's structure, and relaxing or resizing it with learned potentials"}, "values": {"sites": {"Tc": {"Vzz_1e21_V_per_m2": 1.24, "asymmetry": 0.0, "Vzz_axis": "along c", "isotope": "99Tc", "quadrupole_coupling_size_MHz": 3.86, "highest_NQR_line_MHz": 0.643}, "Rh1": {"Vzz_1e21_V_per_m2": -2.76, "asymmetry": 0.0}, "Rh2": {"Vzz_1e21_V_per_m2": -2.98, "asymmetry": 0.0}, "Rh3": {"Vzz_1e21_V_per_m2": -3.93, "asymmetry": 0.07}, "Sn": {"Vzz_1e21_V_per_m2": 2.66, "asymmetry": 0.0}}}, "ground_state": {"method": "r²SCAN", "program": "dft", "energy_above_hull_meV_per_atom": 0, "magnetic_order": "none"}, "notes_on_the_results": {"notes": ["By Löwdin's projections, Tc's d orbitals hold 5.93 electrons, and dxy + dx²−y² − (dxz + dyz)/2 − dz² is +0.08, with z along the axis of Vzz. These counts move charge from anions to cations, so they compare only between sites with like neighbours, and to about 0.03 electron. A positive imbalance makes Vzz more positive, but uneven p orbitals, which aren't counted, often outweigh it.", "At Rh1, Rh2, Rh3 and Sn, a coarser mesh of k-points may change the gradient by up to a quarter, or by 0.04 × 10²¹ V/m² where it is small."]}, "run_times": {"this_property": ["r²SCAN single point with electric field gradients (8 atoms, 3,388 k-points): 29 s on 16 vCPUs (Intel Xeon).", "r²SCAN single point with electric field gradients (8 atoms, 1,568 k-points): 46 s on 4 vCPUs (Intel Xeon).", "r²SCAN single point (8 atoms, 784 k-points): 35 s on 4 vCPUs (Intel Xeon).", "Together these used 13 vCPU-minutes."]}}